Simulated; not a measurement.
{"fragment": "Ru(cymene)(chd)", "formula": "RuC16H22", "covered_by": "cymene*, 1 in the cell, or 0.6 a nm²", "abbreviations": {"cymene": "p-cymene, C10H14", "chd": "1,3-cyclohexadiene, C6H8"}, "face": "Ru(10-15)", "about": "Part of a network of reactions for the thermal atomic layer deposition of Ru on itself. The slab was cut from the crystal at rev-vdW-DF2's lattice (a = 2.711, c = 4.276 Å), and is 7.2 Å thick, with its lowest 50% of atoms held. It has narrow (0001) terraces, between steps of both close-packed sorts. In rev-vdW-DF2's tests of this slab with Cl, CO and an adatom, a finer k-mesh than the energies' moved an energy of adsorption by up to 0.01 eV (0.6%), a wider cell (where the site was the same) by 0.01 eV (0.6%), and more held layers by 0.13 eV (7.0%), where the percentages are of those energies' mean size.", "method": "Plane-wave PAW DFT in our DFT code. rev-vdW-DF2 made the structures and vibrations, from starts that learned potentials proposed, and r²SCAN+rVV10, optB88-vdW and RPBE are single points on those structures. optB88-vdW is close kin to rev-vdW-DF2, so their agreement shows little. RPBE has no dispersion, so it binds large fragments too weakly, to the slab and to each other. A star marks what is adsorbed. Energies are electronic, with no zero-point energy unless they say so. PET-MAD ran with D3 dispersion. The slab is Ru100, with its lowest 50 atoms held, in a cell of 1.69 nm² by 25 Å, with a dipole correction. Its k-mesh is 2×2 shifted for structures and 2×2 shifted for energies, which are extrapolated from a Gaussian smearing of 0.2 eV. Each energy had a search for lower electronic states. rev-vdW-DF2's also tested for a magnet, and the other methods have spin only where it found one. In a bond or a structure the slab's atoms are marked (s) and the layer's (l), and z is from the slab's highest atom under the layer alone. Atoms count as bonded within 1.22 times the sum of their covalent radii plus 0.1 Å, and hollows of different stacking aren't told apart. Wavenumbers are with the slab held still, so by the reduced mass the stretch of a bond to one of its atoms is too low, by up to about half where that atom is much the lighter. The layer is held still too, so the stretch of a heavy atom's bond to one of its light atoms can be several times too low. The layer's copies are spectators, and whatever the equation names is added to them. Every structure has that same count, which stay whole on the slab but are arranged anew, and its energy is taken against the layer alone, as its own search arranged it, which needn't be the lowest way. What is added can squeeze the spectators into the rest of a small cell, which can cost more than on a wide face at this coverage. Only a metal atom that is added, bare or in a complex, may bond to spectators, and not if one of its ligands is their like. Any other bond to one counts as another species, and so as another step. Whether such a layer would form, or last at a process's temperature, isn't tested here.", "the_layer_alone_in_rev-vdW-DF2": {"copies_by_their_bonds": {"C to 1 Ru (×5); H to 1 Ru": 1}}, "known_errors": ["Against 9 binding energies of H, O and small molecules on Ru, Rh and Ir, derived from measurements, the mean absolute error was 0.33 eV (29% of the mean size) in rev-vdW-DF2, 0.49 (43%) in r²SCAN+rVV10, 0.33 (29%) in optB88-vdW and 0.29 (25%) in RPBE. In rev-vdW-DF2, all of them were too strong. RPBE's error is mostly that of NH₃ and two alkanes, which it binds too weakly or not at all. In rev-vdW-DF2, 7 differences between them of over 0.2 eV (0.61 on average) were 25% off, and 100% had the right sign. So rev-vdW-DF2 missed our pass mark (0.2 eV and 25%, with differences under 50% off and 85% right in sign). Trends between faces are barely tested. No measured case had a halogen, a precursor or a large ligand, or was on Mo or a compound.", "In all 26 whole reactions that were checked against tabulated enthalpies (of metal halides, carbonyls and RuO₄), all four methods put the way from the gaseous precursor to the film too far uphill, by a mean 1.6 to 1.9 eV a molecule (47% to 57% of the mean size). Their spread doesn't show this error, and how it's shared among the steps is unknown.", "That check is of clean faces. Among spectators only two values were checked, water's binding among O on Ru and CO's barrier to burning among O on Rh (with 0.44 of a layer, against the measured 0.5), and the mean absolute error was 0.18 eV (20% of the mean size) in rev-vdW-DF2, 0.33 (37%) in r²SCAN+rVV10, 0.18 (21%) in optB88-vdW and 0.27 (30%) in RPBE. These are too few for a pass.", "A lower arrangement may exist. A fragment that is no step's reactant has seldom had such a start.", "Of 161 random states and tops on covered faces, a search twice as long from another seed found one lower by over 0.1 eV for 29 (18%), by 1.12 eV at most, and only a higher one for 25. It found one for 1 of the 2 that had none.", "In 14 random cases with no spin in the narrower cells, VASP's r²SCAN+rVV10 gave the saddles' heights over their two ends within 0.008 eV of this program's on average (1.0% of their mean size), and 0.04 eV at worst."], "search": "The learned potential PET-MAD relaxed 56 starts, and then 32 changes to the lowest. The starts brought the free molecule down onto the layer or into a hole in it, or took its poses from the clean face, so a lower form may lie behind a barrier. One more had DFT's state on the clean face, held while the spectators settled. Some were set aside, as it broke up (6 starts). Another learned potential relaxed the lowest again. DFT relaxed 7 of the proposed structures. The given state is from one that was taken from the path of a step.", "reaction": "Ru(cymene)(chd)(g) → Ru(cymene)(chd)*", "its_energy_eV": {"covered": {"rev-vdW-DF2": -5.15, "r²SCAN+rVV10": -5.83, "optB88-vdW": -5.05, "RPBE": -0.91, "range": "4.92 eV, 116% of their mean size (0.78 eV without RPBE)", "signs": "agree"}, "clean": {"rev-vdW-DF2": -5.67, "r²SCAN+rVV10": -6.4, "optB88-vdW": -5.51, "RPBE": -2.05}}, "rise_from_the_clean_face_eV": {"rev-vdW-DF2": 0.52, "r²SCAN+rVV10": 0.56, "optB88-vdW": 0.46, "RPBE": 1.14, "range": "0.68 eV, 101% of their mean size (0.10 eV without RPBE)", "signs": "agree"}, "entrance": "PET-MAD pressed the molecule through the layer onto the slab and lifted it off in several ways, and DFT relaxed only the highest point of the lowest one or two, with the height of its centre held and springs that keep its bonds from stretching far, which can raise it. A point whose layer then moved by over 0.8 Å is passed over, so the easiest way in may be lower. It lay 6.2 Å from the slab, and at 0.13 eV against the free molecule in rev-vdW-DF2. It was still 1.5 Å above the layer there, so that energy probably comes from bending the molecule or rearranging the layer, which weren't told apart. It may be a real cost of getting ready to bind, or may be the search's. The layer moved by up to 0.3 Å in that relaxation, so a point further in may lie higher.", "in_rev-vdW-DF2": {"bonded": "Ru to 5 Ru; C to 1 Ru (×7); C to 2 Ru", "bonded_on_the_clean_face": "Ru to 5 Ru; C to 1 Ru (×8); C to 2 Ru", "bonds_to_the_slab_Å": {"Ru1–Ru(s)": [2.5, 2.55, 2.63, 2.66, 2.7], "C6–Ru(s)": [2.18], "C7–Ru(s)": [2.33], "C9–Ru(s)": [2.22], "C11–Ru(s)": [2.22], "C22–Ru(s)": [2.35], "C26–Ru(s)": [2.25], "C28–Ru(s)": [2.27, 2.32], "C30–Ru(s)": [2.14]}, "own_bonds_Å": {"C2–C6": 1.51, "C6–C7": 1.43, "C7–C9": 1.45, "C9–C11": 1.48, "C11–C12": 1.53, "C12–C14": 1.53, "C12–C18": 1.54, "C11–C22": 1.43, "Ru1–C24": 2.26, "C6–C24": 1.46, "C22–C24": 1.45, "C26–C28": 1.48, "C28–C30": 1.45, "C30–C32": 1.52, "C32–C35": 1.53, "Ru1–C38": 2.12, "C26–C38": 1.48, "C35–C38": 1.52}, "bader_charge_e": -0.86, "bader_charges_e": {"Ru1": 0.25, "C2": 0.01, "C6": -0.09, "C7": -0.12, "C9": -0.12, "C11": -0.1, "C12": 0.07, "C14": 0.0, "C18": 0.02, "C22": -0.12, "C24": -0.1, "C26": -0.13, "C28": -0.21, "C30": -0.13, "C32": 0.06, "C35": 0.03, "C38": -0.13}, "work_function_eV": {"the_layer_alone": 4.07, "with_it": 3.48}, "wavenumbers_cm-1": "49 76 81 89 102 112 114 136 158 169 184 194 201 211 216 225 240 264 307 315 320 325 334 359 379 404 411 433 458 487 496 518 539 558 571 634 655 669 721 755 763 793 801 836 838 843 853 861 872 894 897 906 925 932 955 968 991 998 1009 1023 1032 1071 1073 1088 1091 1116 1135 1154 1156 1166 1233 1240 1264 1267 1270 1283 1295 1298 1313 1320 1328 1337 1348 1349 1354 1383 1388 1393 1402 1406 1424 1432 1438 1440 1452 2655 2680 2697 2747 2747 2861 2870 2897 2914 2930 2937 2948 2970 2974 2987 2992 3008 3010 3018 3029 3038 3060", "to_the_nearest_spectators_Å": ["H27–H(l) 1.85"], "structure_Å": "Ru1 0.00 0.00 0.65; C2 3.20 -1.44 2.59; H3 4.09 -1.85 2.05; H4 2.39 -2.19 2.55; H5 3.51 -1.34 3.65; C6 2.76 -0.12 2.01; C7 3.75 0.79 1.51; H8 4.79 0.44 1.50; C9 3.52 2.22 1.37; H10 4.38 2.86 1.53; C11 2.21 2.75 1.80; C12 2.20 4.19 2.31; H13 2.66 4.82 1.51; C14 0.81 4.74 2.62; H15 0.81 5.84 2.63; H16 0.44 4.38 3.59; H17 0.04 4.39 1.89; C18 3.09 4.34 3.56; H19 3.08 5.38 3.91; H20 2.73 3.69 4.37; H21 4.14 4.07 3.35; C22 1.20 1.82 2.22; H23 0.33 2.22 2.75; C24 1.43 0.39 2.34; H25 0.94 -0.11 3.18; C26 -2.47 -0.75 1.58; H27 -2.82 0.27 1.79; C28 -3.53 -1.77 1.75; H29 -4.55 -1.40 2.06; C30 -3.17 -3.11 2.18; H31 -4.00 -3.71 2.59; C32 -1.86 -3.29 2.92; H33 -2.02 -3.03 3.99; H34 -1.56 -4.35 2.89; C35 -0.72 -2.42 2.36; H36 0.16 -2.49 3.02; H37 -0.39 -2.88 1.40; C38 -1.13 -0.97 2.16; H39 -0.99 -0.38 3.08; Ru(s) -0.90 1.26 -1.48; Ru(s) 0.44 -1.20 -1.50; Ru(s) -2.16 -1.00 -0.63; Ru(s) 1.09 2.32 -0.07; Ru(s) 2.42 -0.18 -0.14; Ru(s) 3.63 2.14 -0.85; Ru(s) -4.73 -0.89 -0.03; Ru(s) -3.41 -3.28 0.06; H(l) -4.27 1.31 2.29"}, "doubts": ["Some of these results are doubtful; see the notes after them."], "notes_on_the_results": {"doubts": ["Ru(cymene)(chd)* has a ring that lies on the surface, and holds its Ru by only one carbon, so it's well on the way to splitting.", "On PET-MAD 6 of 56 starts of Ru(cymene)(chd)* broke up, so it may split where it reaches the slab, as most of those starts put it in a ready hole in the layer. Its state is only the lowest that stayed whole.", "Ru(cymene)(chd)* on the clean face has a ring that lies on the slab, and holds its Ru by only one carbon, so it's well on the way to splitting."]}, "run_times": ["a search for a fragment's layers with the learned potential PET-MAD (220 atoms): 4,286 s on 16 vCPUs (AMD EPYC).", "anneals by molecular dynamics, and relaxations with a learned potential, and not DFT (124 atoms): 98 s on one shared H100.", "relaxations with a learned potential, and not DFT, 2 runs (124 to 163 atoms): 2 s each on one shared H100.", "rev-vdW-DF2 relaxation of a slab in our DFT code, 13 runs (124 to 163 atoms): 366 to 2,067 s each on 16 vCPUs (AMD EPYC, Intel Xeon).", "rev-vdW-DF2 single point on a slab in our DFT code, with a search for lower electronic states, 6 runs (124 to 163 atoms): 75 to 1,983 s each on 16 vCPUs (AMD EPYC, Intel Xeon).", "a search for a fragment's poses with the learned potential PET-MAD (139 atoms): 2,611 s on 16 vCPUs (AMD EPYC).", "a search for a fragment's poses among spectators with the learned potential PET-MAD (163 atoms): 2,182 s on 16 vCPUs (Intel Xeon).", "a search for spectators' places around a held fragment with the learned potential PET-MAD (163 atoms): 425 s on 16 vCPUs (Intel Xeon).", "r²SCAN+rVV10 single point on a slab in our DFT code, with a search for lower electronic states, 4 runs (124 to 163 atoms): 304 to 435 s each on 16 vCPUs (AMD EPYC).", "optB88-vdW single point on a slab in our DFT code, with a search for lower electronic states, 4 runs (124 to 163 atoms): 65 to 179 s each on 16 vCPUs (AMD EPYC, Intel Xeon).", "RPBE single point on a slab in our DFT code, with a search for lower electronic states, 4 runs (124 to 163 atoms): 124 to 168 s each on 16 vCPUs (Intel Xeon).", "rev-vdW-DF2 force constants of an adsorbate by finite differences in our DFT code, 7 runs (163 atoms): 1,309 to 5,847 s each on 16 vCPUs (AMD EPYC, Intel Xeon).", "rev-vdW-DF2 relaxation with a molecule's height held in our DFT code, with the learned potential PET-MAD choosing the steps, 2 runs (163 atoms): 476 to 1,237 s each on 16 vCPUs (AMD EPYC, Intel Xeon)."]}